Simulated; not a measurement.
{"formula": "AgGeCl3", "space_group": "R3c", "property": "refractive index and optical absorption", "method": {"name": "r²SCAN+rVV10 by independent particles, moved to HSE06's gap, without excitons, local fields, phonons or spin–orbit coupling", "program": "dft", "known_error": "In our tests on 54 crystals with direct gaps over 1.2 eV, it missed the refractive index measured below the gap by 3% on average, while Abbe numbers were about a quarter too high, and absorption near the edge was often only half the measured."}, "notes": ["The onsets share the error of HSE06's gap. In our tests on 80 compounds of Cu or Ag, HSE06 missed the measured gap by 0.35 eV on average, and was usually too narrow.", "If this is a halide perovskite, its gap with the coupling is far too narrow: in our tests by 0.5 eV with germanium, and in static cubic cells by 1.1 to 2.1 with tin and 1.5 with lead.", "Coordinates of k are in the reciprocal axes of the conventional cell.", "The remaining notes are on the crystal's structure and ground state.", "r²SCAN+rVV10 puts Cu's and Ag's filled d levels too high, so such a compound's gap is typically 1 to 2 eV too narrow, and can close."], "values": {"refractive_index_at_long_wavelengths": 1.99, "electronic_permittivity": 3.96, "refractive_index_at_589_nm": 2.06, "refractive_index_at_589_nm_by_polarisation": {"across c": 2.08, "along c": 2.02}, "birefringence_at_long_wavelengths": 0.049, "birefringence_at_589_nm": 0.059, "abbe_number": 20, "onset_of_direct_absorption_at_1_per_μm_eV": 4.11, "onset_above_band_gap_eV": 0.12, "onset_of_direct_absorption_at_10_per_μm_eV": 4.34, "direct_absorption_at_589_nm_per_μm": 0, "efficiency_of_an_ideal_solar_cell_0.5_μm_thick_by_direct_absorption_percent": 0.0}, "structure": {"cell": {"a": 6.996, "c": 18.781}, "sites": [["Ag", "6a", 0, 0, 0], ["Ge", "6a", 0, 0, 0.1892], ["Cl", "18b", 0.021, 0.2919, 0.1162]], "relaxed_in": "r²SCAN+rVV10", "starting_structure": "a calculated one from the Alexandria database"}, "ground_state": {"method": "r²SCAN+rVV10", "program": "dft", "energy_above_hull_meV_per_atom": 60, "magnetic_order": "none"}, "notes_on_the_results": {"notes": ["Every transition is moved up by 0.65 eV, which makes the least direct gap 4.11 eV, as in HSE06. The band gap in HSE06 is 3.99 eV, and without phonons nothing is absorbed between the two.", "The transition across r²SCAN+rVV10's least direct gap, at a point near k = (0, 0.13, 0.13), is weak: its Kane energy 2|p|²/m is 0.89 eV, as a mean over polarisations (1.3 across c and 0.00 along c). The first transition at that point whose mean Kane energy is 1 eV or more lies 0.17 eV higher.", "Some polarisation reaches 1 per μm at 4.11 eV, and at 4.19 eV all of them do, a spread of 0.08 eV. By axis, it is first reached at 4.11 eV across c and 4.19 eV along c.", "Up to 11 eV, the mean ε₂, smoothed by 0.1 eV, has peaks of 4.0 at 5.1 eV, 4.2 at 6.5 eV and 4.6 at 8.4 eV."]}, "run_times": {"this_property": ["HSE06 single point with band energies (10 atoms, 25 k-points, bands at 4 k-points): 30 s on 16 vCPUs (Intel Xeon).", "r²SCAN+rVV10 single point with independent-particle optics (10 atoms, 4×4×4 k-mesh, 103 bands, k·p interpolation between the k-points): 57 s on 4 vCPUs (Intel Xeon).", "r²SCAN+rVV10 single point with independent-particle optics (10 atoms, 4×4×4 k-mesh, 1 k-point for the optics, 22 empty bands): 50 s on 4 vCPUs (Intel Xeon).", "Together these used 15 vCPU-minutes."]}}